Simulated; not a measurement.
{"title": "Diffusion of Rh through Nb₂N, by Nb vacancies", "series": ["Guests in Nb₂N, on the Nb site", "Rh in conducting nitrides, on a metal's site"], "method": "Plane-wave PAW DFT in our DFT code, in a neutral periodic cell of the ideal crystal, of fixed size, at 0 K, with no zero-point energy or spin–orbit coupling. The learned potential PET-OMat-S 1.0 proposed starting structures, and gives none of the values. r²SCAN relaxed them with quicker settings: a 2×2×2 k-mesh, a smearing of 0.2 eV, coarser grids, larger cores for a host's late metals, and plane waves that fade out around 390 eV. r²SCAN's energies are single points at those structures, on a 6×6×6 mesh (interpolated from a coarser one) with that cutoff at 510 eV and a search for lower electronic and magnetic states, and are extrapolated from a smearing of 0.1 eV to none. PBEsol, RPBE and optB86b-vdW gave single points on the coarse mesh, with spin only where r²SCAN has moments and with those structures stretched to each one's own lattice, and take r²SCAN's correction for the mesh.", "search": "The potential found 23 forms and tried 110 paths between them. r²SCAN then made 18 relaxations, screened the saddles that could matter by single points, and made 10 climbing-image elastic bands, from bent starts. No saddle's vibrations were calculated. The search allows one vacancy, within 5.5 Å of the guest, and at most one host atom on a wrong site, so it leaves out clusters of vacancies. This is diffusion through the perfect lattice, while in a real film grain boundaries are often much faster.", "definitions": "The migration barrier is the highest saddle of the lowest path found on which the guest can travel without end, over the defect's lowest form. The pair has to travel as a whole, so the vacancy must also get round the guest, or leave it and come back. A binding energy is positive where the two attract. The activation energies are the highest saddle over the lone guest on its site, with and without the cost of making the vacancy, and hold at low temperature while few guests are paired. But where a vacancy costs less than the binding energy, most guests on these sites are paired in equilibrium, so the one with equilibrium vacancies counts from the pair, and equals the migration barrier. Clusters aren't allowed for. A guest that prefers another sort of site has to pay that difference too. A removed host atom goes to a reservoir at either of two limits. Each is where the host meets that pure element (body-centred cubic Nb; N₂ gas) or, if that comes first, where the other element's vacancies cost nothing. Each method has its own limits, which are named as in r²SCAN. These are outer bounds, which ignore antisites, the host's other compounds and any that the guest would form. A relaxation volume is by how much the defect would swell the crystal at a fixed shape (which the bulk modulus also assumes), and directions are on the conventional cell's three axes.", "known_errors": "Against measurements, the main method's activation energies with equilibrium vacancies, taken at a pure element's chemical potential or midway between the two and not at these records' narrower limits, were 51% off on average (2.25 eV, and at worst 101% too high, for Mo in MoSi₂) for 10 cases in TiC, ZrC, NbC, NiAl, MoSi₂, TiSi₂, CoSi₂ and TiN, and 9 were too high. That misses our mark for the values. The other functionals erred alike. The cell's size and the search's limits explain a part. The rest, which wasn't tested, is probably that real samples are off stoichiometry, and diffuse by clusters of defects or along boundaries. So diffusion in a real film may be many decades faster. The barrier wasn't checked apart from the other terms. In tests, a final mesh 1.6 times as dense moved 9 barriers by 0.01 eV on average (0.4% of their size, and 0.03 eV at most), and 21 vacancies' formation energies by 0.03 eV on average (1.4% of their size, and 0.13 eV at most). Cells of twice the size moved 14 barriers by 0.09 eV on average (3.0% of their size, and 0.39 eV at most), and 12 vacancies' formation energies by 0.07 eV on average (2.3% of their size, and 0.29 eV at most). VASP in our DFT code's place moved 7 barriers by 0.01 eV on average (0.3% of their size, and 0.02 eV at most), and 4 vacancies' formation energies by 0.01 eV on average (0.3% of their size, and 0.02 eV at most). The search can miss a lower path or form. Of 53 routes that a test searched again, twice as hard and with other potentials, 4 ended with a saddle or a resting form over 0.1 eV lower, and 2 with one that much higher, by up to 23% of the barrier. Binding energies are less sure in proportion. The denser mesh moved 7 of them by 0.03 eV on average (9% of their size, and 0.06 eV at most), and the larger cells moved 10 by 0.04 eV (10%, and 0.14 eV at most).", "host": {"name": "Nb₂N", "structure": "ε-Fe₂N type, a hexagonal metal with half its octahedral holes filled", "space_group": "P-31m (162)", "r²SCAN lattice constants, Å": [5.304, 5.304, 4.977], "r²SCAN bulk modulus, GPa": 270, "supercell": "108 sites, at least 11.72 Å from their images", "formation energy, eV per atom": {"r²SCAN": -1.05, "PBEsol": -1.07, "RPBE": -0.81, "optB86b-vdW": -1.05}, "r²SCAN mean Bader charges, e": {"Nb": 0.89, "N": -1.78}, "r²SCAN chemical potentials, in eV from the pure elements'": {"Nb-rich": {"Nb": 0.0, "N": -3.15}, "N-rich": {"Nb": -1.58, "N": 0.0}}}, "values": {"migration barrier, eV": {"r²SCAN": 2.99, "PBEsol": 3.05, "RPBE": 2.85, "optB86b-vdW": 2.94}, "vacancy's formation energy, eV": {"against pure Nb": {"r²SCAN": 2.93, "PBEsol": 3.18, "RPBE": 2.66, "optB86b-vdW": 3.1}, "Nb-rich": {"r²SCAN": 2.93, "PBEsol": 3.18, "RPBE": 2.66, "optB86b-vdW": 3.1}, "N-rich": {"r²SCAN": 1.35, "PBEsol": 1.58, "RPBE": 1.44, "optB86b-vdW": 1.52}}, "activation energy with equilibrium vacancies, eV": {"Nb-rich": {"r²SCAN": 5.43, "PBEsol": 5.72, "RPBE": 5.04, "optB86b-vdW": 5.55}, "N-rich": {"r²SCAN": 3.85, "PBEsol": 4.11, "RPBE": 3.82, "optB86b-vdW": 3.97}}, "binding energy of the lowest pair, eV": {"r²SCAN": 0.49, "PBEsol": 0.52, "RPBE": 0.47, "optB86b-vdW": 0.49}, "activation energy at a fixed concentration of vacancies, eV": {"r²SCAN": 2.5, "PBEsol": 2.53, "RPBE": 2.38, "optB86b-vdW": 2.45}, "r²SCAN binding energy of a pair 5.3 Å apart, partly with the quicker settings, eV": 0.03, "the path's highest hop that moves the guest": {"in which": "the guest moves 3.34 Å", "its top over the lowest pair, eV": {"r²SCAN": 1.94, "PBEsol": 2.12, "RPBE": 1.83, "optB86b-vdW": 1.94}}, "directions": "That barrier is for travel within the (0 0 1) plane or any equivalent. A vacancy that goes further than 5.5 Å from the guest wasn't tried, and might open more directions at that barrier.", "migration barrier in all three dimensions (an upper bound), eV": {"r²SCAN": 3.22, "PBEsol": 3.24, "RPBE": 3.06, "optB86b-vdW": 3.14}, "agreement": "r²SCAN, PBEsol, RPBE and optB86b-vdW put the migration barrier from 2.85 to 3.05 eV, a spread of 7% of r²SCAN's value."}, "rates": {"about": "Each is log₁₀ of a rate in s⁻¹, as ν exp(−E/kT) with that functional's energy. ν is 4.2 THz, the frequency in a sine-shaped well of the limiting hop's r²SCAN height, length and mass. That leaves out the entropy and the number of equivalent hops, which can add two or more decades, and an error of 0.1 eV is 0.75 decades at 400 °C.", "one pair's passages over the highest saddle": {"100 °C": {"r²SCAN": -27.8, "PBEsol": -28.5, "RPBE": -25.9, "optB86b-vdW": -27.1}, "400 °C": {"r²SCAN": -9.8, "PBEsol": -10.2, "RPBE": -8.7, "optB86b-vdW": -9.4}, "800 °C": {"r²SCAN": -1.4, "PBEsol": -1.7, "RPBE": -0.8, "optB86b-vdW": -1.2}}}, "the lowest form, in r²SCAN": {"form": "The guest is on a site of Nb, 0.16 Å from its centre. Empty site: Nb (3.2 Å from the guest).", "guest's nearest atoms' distances, Å": {"N": [2.09, 2.19, 2.2]}, "guest's Bader charge, e": -0.32, "guest's Bader volume, Å³": 18.8, "guest's moment, μB": 0.0, "relaxation volume, Å³": -6.3, "atoms around the guest (x y z from it, Å)": "N -0.80 1.38 1.35; N 1.85 -0.10 -1.17; N -0.84 -1.66 -1.17; Nb -2.53 1.40 0.09; Nb 0.06 2.89 0.09; Nb -1.69 -0.14 -2.44; Nb 0.97 1.39 -2.44; Nb -2.51 -1.65 0.10; Nb 2.69 1.35 0.10; Nb 0.95 -1.64 -2.37; Nb -1.67 -0.16 2.57; Nb 0.98 1.36 2.57; Nb 0.09 -3.15 0.10; Nb 2.69 -1.65 0.10"}, "the highest saddle, in r²SCAN": {"on a hop in which": "an atom of Nb moves 2.95 Å", "that atom's nearest atoms' distances, Å": {"N": [2.07, 2.57, 2.65], "Nb": [2.61], "Rh": [2.66]}, "guest's nearest atoms' distances, Å": {"N": [2.04, 2.17, 2.51]}, "guest's Bader charge, e": -0.46, "guest's Bader volume, Å³": 16.7, "guest's moment, μB": 0.0, "relaxation volume, Å³": -3.9, "atoms around the guest (x y z from it, Å)": "N -0.84 1.18 1.43; N 1.87 -0.45 -1.01; N -0.85 -2.05 -1.17; Nb 1.69 -1.48 1.42; Nb 0.07 2.69 0.16; Nb 0.99 1.13 -2.36; Nb -2.55 1.14 0.15; Nb -1.65 -0.45 -2.37; Nb 2.73 1.05 0.12; Nb 0.95 1.12 2.62; Nb -1.62 -0.44 2.61; Nb 1.00 -1.90 -2.24; Nb -2.48 -1.92 0.15; N 1.85 2.65 -1.09; Nb 0.08 -3.49 0.15"}, "path": {"about": "Energies here are r²SCAN's with the quicker settings, over form A, which is the lowest with the final ones. These hops can be repeated without end, and each round advances the guest by 4.59 Å along [1 2 0] on average.", "forms": {"A": {"energy, eV": 0.0, "form": "The guest is on a site of Nb, 0.16 Å from its centre. Empty site: Nb (3.2 Å from the guest)."}, "B": {"energy, eV": 0.31, "form": "The guest is on a site of Nb, 0.11 Å from its centre. Empty site: Nb (3.2 Å from the guest)."}, "C": {"energy, eV": 0.32, "form": "The guest is on a site of Nb, 0.27 Å from its centre. Empty site: Nb (2.8 Å from the guest)."}, "D": {"energy, eV": 0.35, "form": "The guest is on a site of Nb, 0.12 Å from its centre. Empty site: Nb (3.0 Å from the guest)."}, "E": {"energy, eV": 0.16, "form": "The guest is on a site of Nb, 0.11 Å from its centre. Empty site: Nb (4.2 Å from the guest)."}}, "hops": [{"from": "A", "to": "B", "in which": "an atom of Nb moves 2.95 Å", "top, eV": 2.95}, {"from": "B", "to": "C", "in which": "the guest moves 2.92 Å", "top, eV": 1.58}, {"from": "C", "to": "D", "in which": "an atom of Nb moves 2.97 Å", "top, eV": 2.85}, {"from": "D", "to": "E", "in which": "an atom of Nb moves 2.89 Å", "top, eV": 2.9}, {"from": "E", "to": "D", "in which": "an atom of Nb moves 2.89 Å", "top, eV": 2.9}, {"from": "D", "to": "C", "in which": "an atom of Nb moves 2.97 Å", "top, eV": 2.85}, {"from": "C", "to": "B", "in which": "the guest moves 2.92 Å", "top, eV": 1.58}, {"from": "B", "to": "A", "in which": "an atom of Nb moves 2.95 Å", "top, eV": 2.95}, {"from": "A", "to": "A", "in which": "the guest moves 3.34 Å", "top, eV": 1.95}]}, "run_times": ["r²SCAN relaxation of the perfect supercell, in our DFT code (108 atoms): 61 s on 16 vCPUs (AMD EPYC).", "r²SCAN single points at the full cutoff, on the fine mesh with a search for lower electronic states, and on the coarse mesh, in our DFT code, 2 runs (107 to 108 atoms): 606 to 679 s each on 16 vCPUs (AMD EPYC).", "single points in PBEsol, RPBE, optB86b-vdW, in our DFT code, 2 runs (107 to 108 atoms): 134 to 146 s each on 8 vCPUs (AMD EPYC).", "relaxations of a reference crystal or molecule in each functional, in our DFT code, 8 runs (1 to 9 atoms): 7 to 87 s each on 8 vCPUs (AMD EPYC).", "a search for forms and paths with the learned potential PET-OMat-S 1.0, which only proposes structures (107 atoms): 732 s on 8 vCPUs (Intel Xeon).", "a stretch of the search for the lowest path, which is many r²SCAN relaxations and elastic bands, in our DFT code (107 atoms): 250 s on one H100.", "r²SCAN single points at the full cutoff, on the fine mesh with a search for lower electronic states, and on the coarse mesh, in our DFT code, 8 runs (107 to 108 atoms): 33 to 49 s each on one H100.", "single points in PBEsol, RPBE, optB86b-vdW, in our DFT code, 2 runs (107 to 108 atoms): 11 to 58 s each on one H100.", "a search for single sites' forms with the learned potential PET-OMat-S 1.0, which only proposes structures, 2 runs (107 to 108 atoms): 88 to 229 s each on 4 vCPUs (AMD EPYC, Intel Xeon).", "r²SCAN relaxations of one site, in our DFT code, 2 runs (107 to 108 atoms): 373 to 442 s each on 8 vCPUs (AMD EPYC, AMD EPYC 9755)."]}